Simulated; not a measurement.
{"formula": "TiTa5Nb6", "space_group": "Immm", "property": "Bader charges", "method": {"name": "r²SCAN, with Bader's analysis of the density", "program": "our DFT code", "known_error": "In our tests on over 100 crystals, our DFT code's and VASP's mean charges of an element differed by 0.01 e in the median, and by about 0.3 e at most, in perchlorates, where our DFT code's match a calculation with all the electrons."}, "notes": ["Sites are numbered by element in the order of the structure's list, and are given only where an element's atoms differ by 0.05 e or more.", "A Bader charge is not an oxidation state: in a salt it's usually smaller, and in an alloy it also counts how the atoms share the space.", "Our own script averages the atoms' charges, and gives any maximum of the density on a bond between two like atoms of a non-metal or metalloid to those atoms.", "Electrons between the atoms, as in an electride, count as an atom's unless the density has a maximum there.", "The values leave out spin–orbit coupling."], "caution": "The crystal's structure or ground state is in some doubt; see the notes after the results.", "structure": {"cell": {"a": 4.664, "b": 6.607, "c": 13.987}, "sites": [["Ti", "2a", 0, 0, 0], ["Ta", "2d", 0.5, 0, 0.5], ["Ta", "4i", 0, 0, 0.3336], ["Ta", "4j", 0.5, 0, 0.1643], ["Nb", "4h", 0, 0.2477, 0.5], ["Nb", "8l", 0, 0.2509, 0.1676]], "relaxed_in": "r²SCAN", "starting_structure": "a calculated one from the Alexandria database"}, "values": {"mean_charges_e": {"Ti": 0.98, "Ta": -0.2, "Nb": 0.0}, "charges_of_unlike_sites_e": {"Ta1": -0.25, "Ta2": -0.09, "Ta3": -0.28, "Nb1": -0.06, "Nb2": 0.03}, "mean_basin_volumes_Å3": {"Ti": 11.8, "Ta": 19.3, "Nb": 17.9}}, "ground_state": {"method": "r²SCAN", "program": "our DFT code", "energy_above_hull_meV_per_atom": 26, "magnetic_order": "ferromagnetic", "kind_of_order_is_decided_in_this_method": false}, "notes_on_the_results": {"notes": ["The remaining notes are on the crystal's structure and ground state.", "The magnetic order is undecided, since the lowest states are too close to rank with confidence. DFT often gives a metal weak moments that the real one lacks, so this one's may not be real."]}, "run_times": {"this_property": ["Our DFT code, r²SCAN single point with Bader charges (12 atoms, 432 k-points, spin-polarised): 76 s on 16 vCPUs (AMD EPYC)."]}}